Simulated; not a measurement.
{"formula": "Na2ZnGe2Se6", "space_group": "I4/mcm", "property": "relaxed structure and ground state", "method": {"name": "r²SCAN0", "program": "dft", "in_general": "The crystal is relaxed with density functional theory in a plane-wave PAW code, using r²SCAN0, a hybrid of r²SCAN with a quarter of exact exchange, with spin. DFT starts from a learned potential's guess (PET-MAD or PET-OMat) where that lies near the starting structure, and from the starting structure too where the guess goes far. A few collinear magnetic orders are tried wherever a moment survives, and the relaxation keeps the starting symmetry unless such an order lowers it. All this is at 0 K, for perfectly ordered crystals, without zero-point energy, spin–orbit coupling, a Hubbard U or long-range dispersion forces. Here r²SCAN relaxes each crystal first and searches its magnetic orders. r²SCAN0 then relaxes it again on a coarser k-mesh, and its energy is corrected to the usual mesh by the change that r²SCAN shows between the two. In HSE06, where we tested it, that leaves an error of about 2 meV per atom in an insulator, and up to 20 in a metal. Where both functionals give a crystal no moments and a gap of over 0.15 eV, and r²SCAN shows that the coarser mesh displaces its structure, that is corrected in the same way.", "caveats": ["Here k is in the reciprocal axes of the conventional cell. r²SCAN0 is meant for wide gaps. In our tests, those that it put under 5 eV were 0.8 eV too wide on average."]}, "structure": {"cell": {"a": 7.858, "c": 18.821}, "sites": [["Na", "8f", 0, 0, 0.122], ["Zn", "4b", 0, 0.5, 0.25], ["Ge", "8g", 0, 0.5, 0.0848], ["Se", "8h", 0.1594, 0.6594, 0], ["Se", "16l", 0.1648, 0.6648, 0.339]], "relaxed_in": "r²SCAN0", "starting_structure": "a measured one from the Crystallography Open Database", "before_relaxation": {"space_group": "I4/mcm", "cell": {"a": 7.757, "c": 18.734}, "sites": [["Na", "8f", 0, 0, 0.1171], ["Zn", "4b", 0, 0.5, 0.25], ["Ge", "8g", 0, 0.5, 0.0853], ["Se", "8h", 0.1623, 0.6623, 0], ["Se", "16l", 0.1683, 0.6683, 0.3386]]}}, "values": {"volume_Å3_per_atom": 26.42, "density_g_per_cm3": 4.17, "formation_energy_eV_per_atom": -0.8, "band_gap_eV": 3.33, "least_direct_gap_eV": 3.51, "magnetic_order": "none"}, "measured": ["Measured at an unlisted temperature: a = 7.757 Å and c = 18.734 Å (Zhou et al., Dalton Transactions, 2016; COD 7038847). The relaxed volume is 3.1% larger. In the measured cell, the relaxed fractional coordinates put every atom within 0.10 Å of its measured place."], "notes_on_the_results": {"notes": ["Relaxed Na₂ZnGe₂Se₆: space group I4/mcm, 22 atoms in the primitive cell, 26.42 Å³ per atom, 4.17 g/cm³", "Neighbours: Na has 8 Se (4 at 3.03 and 4 at 3.74 Å). Zn has 4 Se at 2.48 Å [ZnSe₄ tetrahedron, angles 95 to 117°]. Ge has 4 Se (2 at 2.33 and 2 at 2.38 Å) [GeSe₄ tetrahedron, angles 96 to 114°]. Se1 has 2 Ge at 2.38 Å (84° apart) and 4 Na at 3.74 Å. Se2 has 1 Ge at 2.33 Å, 1 Zn at 2.48 Å (Ge–Se–Zn 80°) and 2 Na at 3.03 Å. The shortest Zn–Ge distance is 3.11 Å, Ge–Ge 3.19 Å and Na–Ge 3.99 Å.", "Formation energy: −0.800 eV per atom, from bcc Na (space group Im-3m), hcp Zn (space group P6_3/mmc), Ge (space group Fd-3m) and trigonal Se (space group P3_121).", "Magnetism: no moments.", "r²SCAN had relaxed the crystal to 26.51 Å³ per atom.", "Band gap (r²SCAN0): 3.33 eV, indirect, from a point near k = (0.24, 0.24, 0) to the zone-boundary point k = (0, 0, 1). The least direct gap is 3.51 eV, at the zone-boundary point k = (0, 0, 1). On this structure r²SCAN's gap is 1.85 eV, and its least direct gap is 1.97 eV. Here k is in the reciprocal axes of the conventional cell. r²SCAN0 is meant for wide gaps. In our tests, those that it put under 5 eV were 0.8 eV too wide on average."]}, "run_times": {"this_calculation": ["r²SCAN single point, 4 runs (22 atoms): from 11 s (9 k-points) to 25 s (75 k-points) on 4 vCPUs (AMD EPYC), summing to 66 s.", "r²SCAN relaxation (22 atoms, 16 k-points, 5 steps): 15 s on 4 vCPUs (AMD EPYC).", "r²SCAN0 relaxation (22 atoms, 9 k-points, 5 steps): 82 s on 16 vCPUs (Intel Xeon).", "r²SCAN single point with band energies, 2 runs (22 atoms, 16 k-points): 11 s (bands at 41 k-points) and 13 s (bands at 17 k-points) on 16 vCPUs.", "r²SCAN0 single point with band energies (22 atoms, 16 k-points, bands at 3 k-points): 77 s on 16 vCPUs (Intel Xeon).", "Together these used 54 vCPU-minutes."]}}